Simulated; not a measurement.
{"formula": "Mg3Rh2Ag", "space_group": "Cmmm", "property": "orbital make-up of the electronic states", "method": {"name": "r²SCAN, with Löwdin's projections of the states", "program": "our DFT code", "known_error": "In our tests on 61 crystals, our DFT code and VASP agreed within 0.05 eV on a centre and 1 point on a share nine times in ten, but another choice of orbitals often changes a share by 10 to 60% of itself, and typically moves a centre by 0.1 eV, or by 0.3 for an early metal's d and 0.7 for a metal's p."}, "notes": ["Our DFT code projects the states on free atoms' orbitals, made orthogonal by Löwdin's method, and our own script averages over energy, so counts and shares are approximate.", "A shell's centre is the mean energy of the middle 80% of its filled states, over all its element's atoms, and its marks are the means around their 10% and 90% points. Its count includes its share of the bonds, so a formally empty shell has one too.", "Energies are from the Fermi level, and states are counted down to −12 eV. A shell may have gaps between its marks, so its centre is a mean and needn't be a level. Weight in a distant band can pull a mark far out, and the centre too.", "Densities of states are of both spins, and are converged to about 5%, except beside narrow peaks and in dips. Those at the Fermi level are averaged over about 0.1 eV, so beside a steep edge they take in its tail."], "caution": "Some of these results are doubtful; see the notes after them.", "structure": {"cell": {"a": 4.404, "b": 13.197, "c": 3.213}, "sites": [["Mg", "2a", 0, 0, 0], ["Mg", "4i", 0, 0.3233, 0], ["Rh", "4j", 0, 0.1604, 0.5], ["Ag", "2c", 0.5, 0, 0.5]], "relaxed_in": "r²SCAN", "starting_structure": "a calculated one from the Alexandria database"}, "values": {"filled_shells": {"Rh 4d": {"electrons_per_atom": 8.9, "centre_eV": -1.94, "lower_mark_eV": -3.3, "upper_mark_eV": -0.9}, "Ag 4d": {"electrons_per_atom": 9.9, "centre_eV": -5.55, "lower_mark_eV": -6.0, "upper_mark_eV": -4.5}}, "states_at_the_fermi_level_per_eV_per_atom": 0.19, "mean_states_per_eV_per_atom_in_ranges_from_the_fermi_level": {"−1.5 to 0 eV": 0.87, "−0.3 to 0 eV": 0.23, "0 to 0.3 eV": 0.17, "0 to 1.5 eV": 0.32}, "shares_at_the_fermi_level_percent": {"Rh 4d": 32, "Ag 4d": 1, "the rest": 67}, "states_at_the_fermi_level_per_eV_per_atom_of_its_element": {"Rh 4d": 0.19, "Ag 4d": 0.012}}, "ground_state": {"method": "r²SCAN", "program": "our DFT code", "energy_above_hull_meV_per_atom": 0, "magnetic_order": "none"}, "notes_on_the_results": {"notes": ["Within 1.5 eV of the Fermi level the density of states, per eV and atom and averaged over about 0.1 eV, is highest (1.98) at −1.45 eV. It stays above half of that from −1.73 to −0.88 eV, which reaches beyond those 1.5 eV. Within 1.5 eV of the Fermi level it is lowest (0.17) at +0.20 eV.", "The rest of the states lies in shells that aren't named, such as most elements' outer s, or in no orbital, as between the atoms. At the Fermi level it is so large that the named shells are a poor description. Most metals' empty p shells aren't projected on, so their neighbours' counts and shares take in part of that weight."]}, "run_times": {"this_property": ["Our DFT code, r²SCAN single point with density of states (6 atoms, 891 k-points, 5,120-point k-mesh for the density of states): 26 s on 16 vCPUs (AMD EPYC)."]}}